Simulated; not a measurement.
{"formula": "CrZrSe4", "space_group": "P2/m", "property": "band gap", "method": {"name": "HSE06, without phonons or spin–orbit coupling", "program": "dft", "known_error": "In our tests HSE06 left no gap in two magnets that are measured to have one of about 1 eV or more."}, "notes": ["The calculation keeps the crystal's symmetry, so it could miss a gap that needs orbitals or charges to order, or atoms to pair.", "The remaining notes are on the crystal's structure and ground state.", "Without a U, r²SCAN+rVV10 can turn an insulating sulfide or selenide with moments into a metal, as r²SCAN did GaV₄S₈ in our tests, though most such metals had no gap in HSE06 either.", "r²SCAN+rVV10 can give a metal moments that are too large, or that the real one lacks, and can choose the wrong order."], "values": {"band_gap_eV": 0.0}, "structure": {"cell": {"a": 6.226, "b": 3.681, "c": 5.964, "beta": 89.8}, "sites": [["Cr", "1a", 0, 0, 0], ["Zr", "1e", 0.5, 0.5, 0], ["Se", "2m", 0.3225, 0, 0.7352], ["Se", "2n", 0.1458, 0.5, 0.2483]], "relaxed_in": "r²SCAN+rVV10", "starting_structure": "a calculated one from the Alexandria database"}, "ground_state": {"method": "r²SCAN+rVV10", "program": "dft", "energy_above_hull_meV_per_atom": 88, "band_gap_eV": 0.0, "magnetic_order": "ferromagnetic"}, "notes_on_the_results": {"notes": ["Neither spin has a gap at the Fermi level in HSE06."]}, "run_times": {"this_property": ["HSE06 single point with band energies, 2 runs (6 atoms, 128 k-points, bands at 7 k-points, spin-polarised): 44 to 47 s each on 16 vCPUs (AMD EPYC).", "PBEsol+U single point, 6 runs (6 atoms, 16 k-points, spin-polarised): 6 to 7 s each on 4 vCPUs (AMD EPYC), summing to 37 s.", "PBEsol+U search for the lowest filling of the orbitals (6 atoms, 16 k-points, spin-polarised, light settings): 5 s on 4 vCPUs (AMD EPYC).", "Together these used 27 vCPU-minutes."]}}